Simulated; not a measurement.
{"formula": "Mn3O4", "space_group": "I4_1/amd", "property": "relaxed structure and ground state", "method": {"name": "BEEF-vdW", "program": "VASP 6.6.1", "in_general": "The crystal is relaxed with density functional theory in VASP, a plane-wave PAW code, using BEEF-vdW, a nonlocal van der Waals functional that was trained on molecules, solids and surfaces, with spin. DFT starts from a learned potential's guess (PET-MAD or PET-OMat) where that lies near the starting structure, and from the starting structure too where the guess goes far. A few collinear magnetic orders are tried wherever a moment survives, and the relaxation keeps the starting symmetry unless such an order lowers it. All this is at 0 K, for perfectly ordered crystals, without zero-point energy, spin–orbit coupling or a Hubbard U. VASP gives the energies, forces and stresses, and our own optimiser moves the atoms and the cell, with the stress corrected for the finite cutoff."}, "structure": {"origin_choice": 2, "cell": {"a": 5.795, "c": 9.716}, "sites": [["Mn", "4a", 0, 0.75, 0.125], ["Mn", "8d", 0, 0, 0.5], ["O", "16h", 0, 0.0269, 0.2548]], "relaxed_in": "BEEF-vdW", "starting_structure": "a measured one from the Crystallography Open Database", "before_relaxation": {"space_group": "I4_1/amd", "origin_choice": 2, "cell": {"a": 5.769, "c": 9.46}, "sites": [["Mn", "4a", 0, 0.75, 0.125], ["Mn", "8d", 0, 0, 0.5], ["O", "16h", 0, 0.0277, 0.2592]]}}, "values": {"volume_Å3_per_atom": 11.65, "density_g_per_cm3": 4.66, "formation_energy_eV_per_atom": -1.747, "band_gap_eV": 0.99, "least_direct_gap_eV": 1.0, "magnetic_order": "antiferromagnetic", "net_spin_moment_μB_per_formula_unit": 0.0, "largest_atomic_spin_moment_μB": 3.87}, "measured": ["Measured at 295 K: a = 5.769 Å and c = 9.460 Å (Baron et al., American Mineralogist 83, 786, 1998; COD 9001963). The relaxed volume is 3.6% larger. In the measured cell, the relaxed fractional coordinates put every atom within 0.05 Å of its measured place."], "notes_on_the_results": {"notes": ["Relaxed Mn₃O₄: space group I4_1/amd, 14 atoms in the primitive cell, 11.65 Å³ per atom, 4.66 g/cm³", "Neighbours: Mn1 has 4 O at 2.04 Å [MnO₄ tetrahedron, angles 104 to 112°]. Mn2 has 6 O (4 at 1.94 and 2 at 2.39 Å) [MnO₆ octahedron, uneven bonds, angles 83 to 97°]. O has 4 Mn (2 at 1.94, 1 at 2.04 and 1 at 2.39 Å). The shortest Mn–Mn distance is 2.90 Å.", "Formation energy: −1.747 eV per atom, from α-Mn (space group I-43m, taken as ferrimagnetic, unlike the real metal) and O₂ molecules.", "Magnetism: antiferromagnetic, with no net moment. Spins are opposed in all of the Mn2–Mn2 pairs at 2.90 Å and in half at 3.18 Å. The spins form (110) layers 1.0 Å apart, two up and two down. The moments within atomic spheres, whose radii are about 0.4 of each atom's shortest bond and so grow with it, are Mn1 ±3.87, Mn2 ±3.18, O ±0.04 μB.", "This is the lowest state found from 14 collinear starts. On the structure relaxed from parallel spins, rougher runs with fewer k-points give the states these energies in meV per Mn, by the share of pairs that are opposed: this order (all of Mn2–Mn2 at 2.92 Å, half of Mn1–Mn2 at 3.49 Å and all of Mn1–Mn1 at 3.80 Å), −101; all of Mn2–Mn2 at 2.92 Å, half of Mn1–Mn2 at 3.49 Å and half of Mn1–Mn1 at 3.80 Å, −98; half of Mn2–Mn2 at 2.92 Å, 3/4 of Mn1–Mn2 at 3.49 Å and none of Mn1–Mn1 at 3.80 Å, −94; parallel, 0. With each relaxed and with the full k-points, this state lies 109 meV per Mn below parallel spins. The list leaves out further states, from −93 up.", "This order strains the crystal by up to 0.4% and shifts atoms by up to 0.04 Å, which is averaged out in the structure above. Before that averaging, Mn2 has 6 O (4 at 1.92 to 1.96 and 2 at 2.38 to 2.40 Å).", "Band gap (BEEF-vdW): 0.99 eV, indirect, from a point near k = (0.31, 0.31, 0) to a point near k = (0.5, 0.5, 0.31). The least direct gap is 1.00 eV, at a point near k = (0.5, 0.5, 0.31). Here k is in the reciprocal axes of the conventional cell."]}, "run_times": {"this_calculation": ["VASP, BEEF-vdW single point, 16 runs (14 atoms, spin-polarised): from 73 s (3×3×3 k-mesh, light settings) to 5.9 min (128 k-points) on 16 vCPUs, summing to 47 min.", "VASP, BEEF-vdW single point, 5 runs (28 atoms, spin-polarised): from 3.3 min (32 k-points, light settings) to 8.5 min (64 k-points) on 32 vCPUs, summing to 27 min.", "The learned potential PET-OMat, finite-difference Hessian to precondition DFT's relaxation, 4 runs: from 9 s (14 atoms) to 13 s (28 atoms) on 4 vCPUs, summing to 44 s.", "VASP, BEEF-vdW relaxation, 3 runs (14 atoms, 75 k-points, spin-polarised, 4 steps): 5.3 to 13 min each on 16 vCPUs, summing to 30 min.", "VASP, BEEF-vdW relaxation (28 atoms, 36 k-points, spin-polarised, 4 steps): 24 min on 32 vCPUs (Intel Xeon).", "VASP, BEEF-vdW single point with band energies (14 atoms, 128 k-points, bands at 236 k-points, spin-polarised): 29 min on 16 vCPUs (AMD EPYC).", "Together these used 56 vCPU-hours."]}}